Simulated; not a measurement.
{"material": "Fm-3m Co₂FeAl(100) on Cmcm ZrSi₂(010)", "family": "joints between two conductors", "design": {"substrate": "ZrSi2", "film": "Co2FeAl", "fit": 1}, "method": "One abrupt interface between two stoichiometric slabs in vacuum, at 0 K, with the film strained to the substrate. Indices are on the axes of each space group's standard setting. Each crystal was relaxed beforehand in r²SCAN+rVV10 in VASP. The learned potential PET-MAD ranked its faces and endings, and with D3 chose the arrangement, and but for magnetic metals and some other magnets set the film's thinning and inner displacements and each slab's far face, which DFT holds as they are. r²SCAN+rVV10 in our DFT code (PAW, 480 eV, dipole correction) relaxed up to 6 Å on each side of the interface, and the same atoms of each slab alone, for up to three pairs of endings. The values are those of the pair with the highest work of separation less the cost of its two cuts, which is the potential's less what the bare slabs gain in DFT.", "check_against_measurements": {"summary": "The works were compared with published values for 30 pairs. The 6 pairs of solid elements, whose values rest on estimated surface energies, were 0.27 J/m² off (root mean square), but the 24 of a metal on a carbide, nitride or boride, mostly measured as liquid drops and then raised by 28% (the median by which the solid metals' calculated surface energies exceed their liquids' measured surface tensions), were 1.3 J/m² too high on average, and their differences hardly beat predicting none (1.15 against 1.26 J/m²). The work functions of 41 faces, nearly all of elements, were 0.31 eV off, and 0.11 eV too low on average. Works between other compounds, and the distance, are unchecked. About a fifth of the library was added after this comparison: most of its magnets, ordered alloys and semimetals, every crystal of over 24 atoms, and those with Pr, Nd or a noble gas.", "properties": {"work of separation": {"bar": "missed, with an error in a change of 1.18 J/m², against a bar of 0.45 and 1.44 for predicting no change", "least_change_taken_as_resolved": "1.45 J/m²"}, "contact potential": {"bar": "missed, with an error in a change of 0.41 eV, against a bar of 0.30 and 0.82 for predicting no change", "least_change_taken_as_resolved": "0.45 eV"}}}, "warnings": ["Nothing tests how far the two crystals would react in time, or whether this interface could be grown. Other faces, endings or oxygen contents can give very different values."], "substrate": {"formula": "ZrSi2", "space_group": "Cmcm", "lattice_lengths_A": [3.682, 14.811, 3.664], "face": "(010)", "cells_in_the_ending": 1, "outer_planes_before_relaxing": "Si₂, Zr at 2.1 Å, Si at 2.9 Å", "on_the_relaxed_bare_face": "each element's outermost atom lies at a depth of 0.0 Å for Si and 2.2 Å for Zr", "bare_work_function_eV": 5.43}, "film": {"formula": "Co2FeAl", "space_group": "Fm-3m", "lattice_lengths_A": [5.644, 5.644, 5.644], "face": "(100)", "cells_in_the_ending": 1, "outer_planes_before_relaxing": "Co₂, FeAl at 1.4 Å, Co₂ at 2.8 Å", "on_the_relaxed_bare_face": "each element's outermost atom lies at a depth of 0.0 Å for Co, 1.5 Å for Al and 1.5 Å for Fe", "note": "The lattice lengths are the unstrained crystal's, and the bare levels the strained film's.", "bare_work_function_eV": 4.24}, "fit": "4 cells of Co₂FeAl(100) on 5 of ZrSi₂(010), with [01-1] along [10-2], in 67.4 Å² and 140 atoms; the film is strained by +3.2% and +2.6% in the plane and −3.2% along its normal", "values": {"work_of_separation_J_per_m2": 5.11, "shortest_distance_across_A": 2.15, "contact_potential_eV": -1.19}, "standard_errors": {}, "definitions": {"work_of_separation_J_per_m2": "The energy to part the interface into two relaxed slabs, with the film still strained.", "shortest_distance_across_A": "The shortest distance between an atom of the substrate and one of the film.", "contact_potential_eV": "The film's work function less the substrate's, on the bare faces that join."}, "search": ["the learned potential PET-MAD, with D3's dispersion, relaxed 48 placings of 6 pairs of endings, and has a work of separation of 4.43 J/m² for this one", "ZrSi₂ ends, before relaxing and in one cell of its face, in Si₂, Zr at 2.1 Å, Si at 2.9 Å", "Co₂FeAl ends, before relaxing and in one cell of its face, in Co₂, FeAl at 1.4 Å, Co₂ at 2.8 Å", "the potential has no spin, and was given Ni in place of Co and Cr in place of Fe", "in the search, ferromagnetic Co₂FeAl kept its bulk's structure throughout"], "other_endings": ["in the same DFT with ZrSi₂ ending in Si, Zr at 0.8 Å, Si₂ at 2.9 Å, which ranks 0.67 J/m² behind: contact potential −0.04 eV and work of separation 4.31 J/m², with a bare work function of 4.28 eV for ZrSi₂ and Co–Si nearest across (its joined cell's furthest atom, of Si, moved 1.71 Å; less sure, for a rearranged joined cell and the start of a reaction or of mixing)", "in the same DFT with Co₂FeAl ending in FeAl, Co₂ at 1.4 Å, FeAl at 2.8 Å, which ranks 2.16 J/m² behind: contact potential −1.53 eV and work of separation 2.91 J/m², with a bare work function of 3.90 eV for Co₂FeAl and Fe–Si nearest across (its joined cell's furthest atom, of Si, moved 0.34 Å)"], "bonding": "shortest distance across 2.15 Å (Co–Si, the film's atom first); contacts within 1.17 times their covalent radii and 0.7 Å of both atoms' shortest: Co–Si 35.6 per nm² at 2.15–2.46 Å, Fe–Si 3.0 per nm² at 2.69 Å", "structure": {"cell_A": [[-7.327, 3.682, 0.0], [-3.664, -7.364, 0.0], [0.0, 0.0, 40.32]], "symbols": "Zr Si Si Zr Si Si Zr Si Si Zr Si Si Zr Si Si Zr Si Si Zr Si Si Zr Si Si Zr Si Si Zr Si Si Zr Si Si Zr Si Si Zr Si Si Zr Si Si Zr Si Si Zr Si Si Zr Si Si Zr Si Si Zr Si Si Zr Si Si Fe Al Co Co Fe Al Co Co Fe Al Co Co Fe Al Co Co Fe Al Co Co Fe Al Co Co Fe Al Co Co Fe Al Co Co Fe Al Co Co Fe Al Co Co Fe Al Co Co Fe Al Co Co Fe Al Co Co Fe Al Co Co Fe Al Co Co Fe Al Co Co Fe Al Co Co Fe Al Co Co Fe Al Co Co Fe Al Co Co", "substrate_atoms": 60, "positions_from_the_learned_potential_A": [[-4.58, -3.68, 6.9], [-6.41, -1.84, 7.24], [-4.58, -1.84, 8.93], [-6.41, -3.68, 9.83], [-6.41, -1.84, 11.95], [-4.58, -3.68, 11.95], [-4.58, -1.84, 14.08], [-6.41, -3.68, 14.88], [-4.58, 0.01, 16.42], [-6.4, -1.82, 17.21], [-6.4, 0.01, 19.87], [-4.45, -2.18, 19.3], [-4.58, -0.0, 6.9], [-6.41, 1.84, 7.24], [-4.58, 1.84, 8.93], [-6.41, -0.0, 9.83], [-6.41, 1.84, 11.95], [-4.58, 0.0, 11.95], [-4.58, 1.84, 14.08], [-6.41, 0.0, 14.88], [-8.24, -3.68, 16.42], [-6.42, 1.83, 17.21], [-9.99, -3.83, 19.25], [-4.43, 1.93, 19.24], [-8.25, -0.0, 6.9], [-2.75, -1.84, 7.24], [-0.92, -1.84, 8.93], [-2.75, -3.68, 9.83], [-2.75, -1.84, 11.95], [-8.24, 0.0, 11.95], [-0.92, -1.84, 14.08], [-2.75, -3.68, 14.88], [-0.91, 0.0, 16.42], [-2.74, -1.84, 17.14], [-3.09, -0.13, 19.3], [-1.04, -1.49, 19.3], [-0.92, -0.0, 6.9], [-6.41, -5.53, 7.24], [-4.58, -5.52, 8.93], [-2.75, -0.0, 9.83], [-6.41, -5.52, 11.95], [-0.92, 0.0, 11.95], [-4.58, -5.52, 14.08], [-2.75, 0.0, 14.88], [-4.59, -3.68, 16.42], [-6.39, -5.54, 17.21], [-6.49, -3.53, 19.24], [-4.57, -5.51, 19.86], [-8.25, -3.68, 6.9], [-2.75, -5.53, 7.24], [-8.24, -1.84, 8.93], [-10.08, -3.68, 9.83], [-10.07, -1.84, 11.95], [-8.24, -3.68, 11.95], [-8.24, -1.84, 14.08], [-10.07, -3.68, 14.88], [-8.24, -0.01, 16.41], [-2.76, -5.51, 17.21], [-2.4, -3.55, 19.3], [-8.39, -1.93, 19.25], [-6.4, 0.01, 33.42], [-5.48, -2.75, 33.42], [-7.32, -1.83, 32.05], [-4.57, -0.91, 32.05], [-5.48, -2.75, 30.69], [-6.4, 0.01, 30.69], [-4.57, -0.91, 29.32], [-7.32, -1.83, 29.32], [-6.4, 0.01, 27.95], [-5.48, -2.75, 27.95], [-7.32, -1.83, 26.59], [-4.57, -0.91, 26.59], [-5.48, -2.75, 25.22], [-6.4, 0.01, 25.22], [-4.57, -0.91, 23.86], [-7.32, -1.83, 23.86], [-6.4, 0.01, 22.49], [-5.48, -2.75, 22.49], [-7.32, -1.83, 21.12], [-4.57, -0.91, 21.12], [-2.74, -1.83, 33.42], [-9.15, -0.91, 33.42], [-3.65, -3.67, 32.05], [-8.23, 0.93, 32.05], [-9.15, -0.91, 30.69], [-2.74, -1.83, 30.69], [-8.23, 0.93, 29.32], [-3.65, -3.67, 29.32], [-2.74, -1.83, 27.95], [-9.15, -0.91, 27.95], [-3.65, -3.67, 26.59], [-8.23, 0.93, 26.59], [-9.15, -0.91, 25.22], [-2.74, -1.83, 25.22], [-8.23, 0.93, 23.86], [-3.65, -3.67, 23.86], [-2.74, -1.83, 22.49], [-9.15, -0.91, 22.49], [-3.65, -3.67, 21.12], [-8.23, 0.93, 21.12], [-8.23, -3.67, 33.42], [-3.65, 0.93, 33.42], [-5.48, 1.85, 32.05], [-6.4, -4.59, 32.05], [-3.65, 0.93, 30.69], [-8.23, -3.67, 30.69], [-6.4, -4.59, 29.32], [-5.48, 1.85, 29.32], [-8.23, -3.67, 27.95], [-3.65, 0.93, 27.95], [-5.48, 1.85, 26.59], [-6.4, -4.59, 26.59], [-3.65, 0.93, 25.22], [-8.23, -3.67, 25.22], [-6.4, -4.59, 23.86], [-5.48, 1.85, 23.86], [-8.23, -3.67, 22.49], [-3.65, 0.93, 22.49], [-5.48, 1.85, 21.12], [-6.4, -4.59, 21.12], [-4.57, -5.51, 33.42], [-7.32, 2.77, 33.42], [-1.82, 0.01, 32.05], [-10.06, -2.75, 32.05], [-7.32, 2.77, 30.69], [-4.57, -5.51, 30.69], [-10.06, -2.75, 29.32], [-1.82, 0.01, 29.32], [-4.57, -5.51, 27.95], [-7.32, 2.77, 27.95], [-1.82, 0.01, 26.59], [-10.06, -2.75, 26.59], [-7.32, 2.77, 25.22], [-4.57, -5.51, 25.22], [-10.06, -2.75, 23.86], [-1.82, 0.01, 23.86], [-4.57, -5.51, 22.49], [-7.32, 2.77, 22.49], [-1.82, 0.01, 21.12], [-10.06, -2.75, 21.12]], "relaxed_positions_A": [[-4.58, -3.68, 6.9], [-6.41, -1.84, 7.24], [-4.58, -1.84, 8.93], [-6.41, -3.68, 9.83], [-6.41, -1.84, 11.95], [-4.58, -3.68, 11.95], [-4.58, -1.84, 14.08], [-6.41, -3.68, 14.88], [-4.58, 0.01, 16.42], [-6.41, -1.83, 17.24], [-6.41, 0.01, 19.79], [-4.45, -2.16, 19.3], [-4.58, -0.0, 6.9], [-6.41, 1.84, 7.24], [-4.58, 1.84, 8.93], [-6.41, -0.0, 9.83], [-6.41, 1.84, 11.95], [-4.58, 0.0, 11.95], [-4.58, 1.84, 14.08], [-6.41, 0.0, 14.88], [-8.24, -3.68, 16.43], [-6.41, 1.83, 17.24], [-9.98, -3.96, 19.37], [-4.3, 1.94, 19.38], [-8.25, -0.0, 6.9], [-2.75, -1.84, 7.24], [-0.92, -1.84, 8.93], [-2.75, -3.68, 9.83], [-2.75, -1.84, 11.95], [-8.24, 0.0, 11.95], [-0.92, -1.84, 14.08], [-2.75, -3.68, 14.88], [-0.91, 0.0, 16.41], [-2.75, -1.84, 17.1], [-3.07, -0.14, 19.29], [-1.05, -1.52, 19.3], [-0.92, -0.0, 6.9], [-6.41, -5.53, 7.24], [-4.58, -5.52, 8.93], [-2.75, -0.0, 9.83], [-6.41, -5.52, 11.95], [-0.92, 0.0, 11.95], [-4.58, -5.52, 14.08], [-2.75, 0.0, 14.88], [-4.59, -3.68, 16.41], [-6.4, -5.52, 17.24], [-6.51, -3.41, 19.36], [-4.58, -5.52, 19.8], [-8.25, -3.68, 6.9], [-2.75, -5.53, 7.24], [-8.24, -1.84, 8.93], [-10.08, -3.68, 9.83], [-10.07, -1.84, 11.95], [-8.24, -3.68, 11.95], [-8.24, -1.84, 14.08], [-10.07, -3.68, 14.88], [-8.24, -0.01, 16.42], [-2.76, -5.52, 17.24], [-2.42, -3.54, 19.29], [-8.53, -1.95, 19.38], [-6.41, 0.0, 33.41], [-5.49, -2.76, 33.41], [-7.32, -1.84, 32.04], [-4.58, -0.92, 32.04], [-5.49, -2.76, 30.68], [-6.41, 0.0, 30.68], [-4.58, -0.92, 29.31], [-7.32, -1.84, 29.31], [-6.41, 0.0, 27.94], [-5.49, -2.76, 27.94], [-7.32, -1.84, 26.58], [-4.58, -0.92, 26.58], [-5.49, -2.75, 25.2], [-6.41, 0.0, 25.2], [-4.56, -0.91, 23.8], [-7.32, -1.84, 23.82], [-6.41, 0.0, 22.48], [-5.48, -2.74, 22.44], [-7.24, -1.83, 21.09], [-4.57, -0.8, 21.03], [-2.74, -1.84, 33.41], [-9.16, -0.92, 33.41], [-3.66, -3.68, 32.04], [-8.24, 0.92, 32.04], [-9.16, -0.92, 30.68], [-2.74, -1.84, 30.68], [-8.24, 0.92, 29.31], [-3.66, -3.68, 29.31], [-2.74, -1.84, 27.94], [-9.16, -0.92, 27.94], [-3.66, -3.68, 26.58], [-8.24, 0.92, 26.58], [-9.16, -0.92, 25.2], [-2.74, -1.84, 25.2], [-8.25, 0.91, 23.8], [-3.67, -3.67, 23.81], [-2.74, -1.84, 22.43], [-9.17, -0.91, 22.44], [-3.78, -3.67, 21.04], [-8.25, 0.8, 21.04], [-8.24, -3.68, 33.41], [-3.66, 0.92, 33.41], [-5.49, 1.84, 32.04], [-6.41, -4.6, 32.04], [-3.66, 0.92, 30.68], [-8.24, -3.68, 30.68], [-6.41, -4.6, 29.31], [-5.49, 1.84, 29.31], [-8.24, -3.68, 27.94], [-3.66, 0.92, 27.94], [-5.49, 1.84, 26.58], [-6.41, -4.6, 26.58], [-3.66, 0.92, 25.2], [-8.24, -3.68, 25.21], [-6.41, -4.6, 23.82], [-5.49, 1.85, 23.82], [-8.24, -3.68, 22.47], [-3.64, 0.92, 22.44], [-5.57, 1.83, 21.1], [-6.4, -4.67, 21.1], [-4.58, -5.52, 33.41], [-7.32, 2.76, 33.41], [-1.83, 0.0, 32.04], [-10.07, -2.76, 32.04], [-7.32, 2.76, 30.68], [-4.58, -5.52, 30.68], [-10.07, -2.76, 29.31], [-1.83, 0.0, 29.31], [-4.58, -5.52, 27.94], [-7.32, 2.76, 27.94], [-1.83, 0.0, 26.58], [-10.07, -2.76, 26.58], [-7.32, 2.76, 25.2], [-4.58, -5.52, 25.2], [-10.07, -2.76, 23.82], [-1.82, -0.01, 23.81], [-4.58, -5.52, 22.48], [-7.34, 2.74, 22.45], [-1.71, -0.01, 21.03], [-10.09, -2.69, 21.1]], "largest_force_eV_per_A": 0.035}, "run_times": ["structure search with the learned potential PET-MAD and D3 (140 atoms): 231 s on 16 vCPUs (AMD EPYC).", "r²SCAN+rVV10 relaxation of a slab in our DFT code, 9 runs (60 to 140 atoms): 28 to 4,163 s each on 16 vCPUs (AMD EPYC, Intel Xeon).", "r²SCAN+rVV10 single point of a slab in our DFT code, 3 runs (140 atoms): 452 to 1,878 s each on 60 vCPUs (Intel Xeon).", "r²SCAN+rVV10 single point of a slab in our DFT code, 4 runs (60 to 80 atoms): 15 to 404 s each on 16 vCPUs (AMD EPYC, Intel Xeon).", "r²SCAN+rVV10 single point of a slab in our DFT code, with no result as it stopped with an error, 6 runs: 635 to 6,586 s each on 16 vCPUs (Intel Xeon)."]}